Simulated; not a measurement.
{"property": "charge levels of a point defect", "host": "monoclinic HfO₂", "formula": "HfO2", "space_group": "P2_1/c", "defect": "La on a site of Hf", "symbol": "La_Hf", "method": "The defects' values and the gaps are calculated by DFT, and not measured. The main ones are the hybrid HSE06's, with PBE0's and r²SCAN's beside them where those were obtained. The program is the DFT code, a plane-wave PAW code, at 420 eV, with one mean-value k-point in each supercell. In every functional the cell is held at r²SCAN's lattice, and the host's sites and the distances between them are r²SCAN's. At each charge r²SCAN relaxed many starts in the small cell (sites, bonds made or broken, spins and random moves), and the best of those in the main cell. HSE06 then relaxed the best few at the charges that might be stable, with further starts where a carrier might settle on one atom. PBE0, whose gap is wider, relaxed HSE06's lowest states again. Charged cells have Kumagai and Oba's correction (Phys. Rev. B 89, 195205), by our own code, with the static permittivity. Band edges are the perfect crystal's in the same functional, a hybrid's from a coarse mesh plus r²SCAN's change to a fine one, and they aren't shifted to the measured gap. As a check of the size, r²SCAN's lowest structures were relaxed again in the large cell. There is no spin–orbit coupling, dispersion term or vibrational energy. Each run's spin is collinear and fixed. Open shells with no net spin were tried only on dangling bonds in a covalent crystal, or where some moments had turned over by themselves. Holes on separate anions were mostly tried only with parallel spins, so their net spin is undecided.", "known_error": "Against 60 measured levels of pairs, most of them in Si and none a deep one in an oxide, this method's HSE06 missed by 0.09 eV on average and by at most 0.42, so close levels or spins may be in the wrong order, and 14 of the 60 came out metastable or at or beyond a band's edge. Against 18 measured binding energies HSE06 missed by 0.21 eV on average and by at most 0.74, nearly always binding too strongly. Other functionals' values weren't checked against measurements. Levels in wide-gap oxides and nitrides are probably less sure, since they move with the share of exact exchange. The large cell moved about 95% of r²SCAN's levels and bindings by 0.09 eV or less, though it tends to move a layered host's further. Searching 61 defects again, with three times the random moves, found a lower state in HSE06 for 5 of them, by 0.2 to 0.5 eV, and at 7 of 183 stable charges.", "definitions": "Each charge has the lowest sites, shape and spin that were found for it, so a level may join states on unlike sites. Levels are thermodynamic. Stable charges, structures and unlabelled values are HSE06's. A level at or just beyond an edge is of a localised state, and may lie inside the real gap, above all where HSE06's is too narrow. Another functional's values are for the same charges, from its own valence band, and may lie outside its own gap. They're left out where no such state was obtained in it, or its lowest isn't counted. A state isn't counted if a carrier has over 30% of its weight spread on the far half of the atoms, so shallow, hydrogen-like levels are missing, and such a donor or acceptor shows as charged across the gap. Nor is one in which the host breaks down at an extreme charge, by joining its anions with more holes than the parts bring or by further atoms leaving their sites, though most that have a milder charge's shape do count, as do most pairs with v_O at +2. Such states weren't searched in full. A state's energy is its cell's less the perfect cell's, with its electrons exchanged at the valence band's top and no reservoir for its atoms. Its nearest atoms are in Å from its middle. An atom's moment is the spin in its share of the cell, which can be a neighbour's dangling bond's. A small v is a vacancy.", "notes_with_values_in_HSE06_unless_they_name_another_method": ["Some of these results are doubtful; see the notes after them."], "band_gap_eV": {"HSE06": 5.69, "PBE0": 6.45, "r2SCAN": 4.59}, "stable_charges_in_HSE06": [2, 1, 0, -1], "charge_transition_levels": [{"transition": "(+2/+1)", "above_valence_band_eV": {"HSE06": 0.21, "PBE0": 0.59}, "below_conduction_band_in_HSE06_eV": 5.48}, {"transition": "(+1/0)", "above_valence_band_eV": {"HSE06": 0.35, "PBE0": 0.73}, "below_conduction_band_in_HSE06_eV": 5.34}, {"transition": "(0/-1)", "above_valence_band_eV": {"HSE06": 0.74, "PBE0": 1.12, "r2SCAN": 0.15, "r2SCAN_in_the_large_cell": 0.17}, "below_conduction_band_in_HSE06_eV": 4.95}], "states": [{"method": "HSE06", "charge": 2, "stable_for_fermi_levels_eV": [0.0, 0.21], "net_spin_μB": 3, "structure": "One La lies on a 7-fold site of Hf, with 7 O at 2.33 to 2.42 Å. Its largest moments, in μB, are 0.80 on O, 0.53 on O, 0.48 on O, 0.45 on O and 0.41 on O.", "energy_eV": {"HSE06": 9470.994}, "of_which_Kumagai_Oba_correction_eV": 0.303, "nearest_atoms": ["La 0.00 0.00 0.00", "O 2.10 0.93 0.43", "O 1.01 -2.07 -0.48", "O 0.69 -0.77 2.12", "O -1.00 1.49 -1.53", "O -1.29 1.53 1.29", "O -1.23 -1.25 -1.66", "O -1.73 -1.28 1.10", "O -3.25 1.71 -2.26", "O 3.95 1.37 1.31", "O 1.56 -4.17 0.29"], "next_state_found": {"method": "HSE06", "higher_by_eV": {"HSE06": 0.13}, "net_spin_μB": 3, "structure": "One La lies on a 7-fold site of Hf, with 7 O at 2.27 to 2.48 Å. Its largest moments, in μB, are 0.76 on O, 0.49 on O, 0.49 on O, 0.47 on O and 0.44 on O."}}, {"method": "HSE06", "charge": 1, "stable_for_fermi_levels_eV": [0.21, 0.35], "net_spin_μB": 2, "structure": "One La lies on a 7-fold site of Hf, with 7 O at 2.30 to 2.42 Å. Its largest moments, in μB, are 0.52 on O, 0.49 on O, 0.44 on O and 0.42 on O.", "energy_eV": {"HSE06": 9471.202}, "of_which_Kumagai_Oba_correction_eV": 0.075, "nearest_atoms": ["La 0.00 0.00 0.00", "O -0.90 1.51 -1.49", "O 2.09 0.96 0.41", "O 0.99 -2.06 -0.49", "O 0.68 -0.75 2.13", "O -1.29 1.54 1.28", "O -1.26 -1.21 -1.67", "O -1.74 -1.27 1.10", "O 3.95 1.40 1.29", "O 1.56 -4.14 0.26"], "next_state_found": {"method": "HSE06", "higher_by_eV": {"HSE06": 0.11}, "net_spin_μB": 2, "structure": "One La lies on a 7-fold site of Hf, with 7 O at 2.22 to 2.48 Å. Its largest moments, in μB, are 0.69 on O, 0.49 on O, 0.45 on O and 0.22 on O."}}, {"method": "HSE06", "charge": 0, "stable_for_fermi_levels_eV": [0.35, 0.74], "net_spin_μB": 1, "structure": "One La lies on a 7-fold site of Hf, with 7 O at 2.23 to 2.44 Å. Its largest moments, in μB, are 0.49 on O and 0.44 on O.", "energy_eV": {"HSE06": 9471.547}, "of_which_Kumagai_Oba_correction_eV": 0, "nearest_atoms": ["La 0.00 0.00 0.00", "O -1.10 1.81 0.71", "O 0.89 -1.50 1.50", "O -2.09 -0.98 -0.43", "O -0.69 0.77 -2.13", "O 1.31 -1.56 -1.30", "O 1.74 1.28 -1.11", "O 1.29 1.21 1.68", "O -3.96 -1.38 -1.29"], "next_state_found": {"method": "HSE06", "higher_by_eV": {"HSE06": 0.18}, "net_spin_μB": 1, "structure": "One La lies on a 7-fold site of Hf, with 7 O at 2.23 to 2.49 Å. Its largest moments, in μB, are 0.76 on O."}}, {"method": "HSE06", "charge": -1, "stable_for_fermi_levels_eV": [0.74, 5.69], "net_spin_μB": 0, "structure": "One La lies on a 7-fold site of Hf, with 7 O at 2.24 to 2.43 Å.", "energy_eV": {"HSE06": 9472.286}, "of_which_Kumagai_Oba_correction_eV": 0.095, "nearest_atoms": ["La 0.00 0.00 0.00", "O -1.94 -1.04 -0.41", "O -1.16 1.80 0.72", "O 0.83 -1.54 1.52", "O -0.77 0.75 -2.13", "O 1.72 1.28 -1.13", "O 1.26 -1.60 -1.31", "O 1.25 1.20 1.71"]}], "search": {"charges_tried": [-3, -2, -1, 0, 1, 2], "r2SCAN_relaxations_in_the_small_cell": 346, "r2SCAN_relaxations_in_the_main_cell": 20, "HSE06_relaxations": 18}, "host_crystal": {"lattice": "relaxed in r²SCAN", "primitive_cell_Å": ["5.1140 0.0000 -0.0063", "0.0000 5.1815 0.0000", "-0.8642 0.0000 5.2243"], "atoms_Å": ["Hf 0.8923 0.2168 1.5230", "Hf 3.3574 4.9648 3.6950", "Hf 3.7896 2.8075 1.0828", "Hf 0.4602 2.3740 4.1351", "O -0.1845 3.8465 2.7241", "O 4.4343 1.3350 2.4938", "O 4.0022 1.2557 5.1060", "O 0.2476 3.9258 0.1120", "O 1.6318 0.8613 3.4243", "O 2.6180 4.3202 1.7937", "O 2.1859 3.4521 4.4058", "O 2.0639 1.7294 0.8121"], "static_permittivity_in_r2SCAN_xx_yy_zz": [19.8, 18.3, 15.0], "supercells": {"small": {"atoms": 96, "nearest_image_Å": 10.6}, "main": {"atoms": 144, "nearest_image_Å": 12.4, "matrix": [[-1, 2, -1], [1, 2, 1], [2, -1, -1]], "k_point": [0.23, -0.23, -0.208]}, "large": {"atoms": 288, "nearest_image_Å": 15.9}}}, "notes_on_the_results": {"notes_with_values_in_HSE06_unless_they_name_another_method": ["La_Hf(+1) has a state in which atoms of the host have joined or left their sites to take the further holes, which isn't counted. It would lie under the less positive charges for a Fermi level below 0.79 eV. The state that is given lies 0.49 eV above it.", "La_Hf(+2) has a state in which atoms of the host have joined or left their sites to take the further holes, which isn't counted. It would lie under the less positive charges for a Fermi level below 0.55 eV. The state that is given lies 0.54 eV above it.", "In HSE06 the host traps a hole by itself, 0.10 eV from the band's edge, so a further one that a defect holds no more than 0.05 eV deeper isn't counted."]}, "run_times": ["search of many r²SCAN relaxations, four at a time, in the small cell, 6 runs (96 atoms): 1,546 to 3,545 s each on 16 vCPUs (AMD EPYC).", "r²SCAN relaxation, in the main cell, 21 runs: 79 to 433 s each on 8 vCPUs (AMD EPYC).", "HSE06 band edges, in the primitive cell (12 atoms): 17 s on 32 vCPUs (AMD EPYC).", "r²SCAN band edges, in the primitive cell, 2 runs (12 atoms): 8 to 42 s each on 32 vCPUs (AMD EPYC).", "HSE06 relaxation, in the main cell, 19 runs: 7 to 52 s each on one H100.", "r²SCAN relaxation, in the large cell: 94 s on 32 vCPUs (AMD EPYC).", "r²SCAN relaxation, in the large cell, 3 runs: 7 to 15 s each on one H100.", "PBE0 relaxation, in the main cell, 5 runs: 6 to 13 s each on one H100.", "PBE0 band edges, in the primitive cell (12 atoms): 15 s on 32 vCPUs (AMD EPYC)."]}